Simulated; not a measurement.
{"formula": "CsKSiF6", "space_group": "P312", "property": "effective masses", "method": {"name": "r²SCAN without spin–orbit coupling or phonons, as the bare bands' conductivity masses, averaged over each edge's carriers at 300 K", "program": "The DFT code and BoltzTraP2 26.3.1", "known_error": "We have no test on bands as narrow as its holes', whose masses depend strongly on the functional, and whose real carriers often hop as small polarons, while in our tests the electrons' masses of 12 semiconductors were 8% off HSE06's."}, "notes": ["A carrier's mass is the harmonic mean over directions.", "The distance to the next band is the least at one k-point, among the states within 0.1 eV of the edge.", "A density-of-states mass gives the effective density of states at 300 K, and can lie under the conductivity mass where a band isn't parabolic.", "Values are capped at 50 mₑ. A heavier mass is only rough, and the interpolation's noise can make it far too light.", "The remaining notes are on the crystal's structure and ground state.", "The gap of a halide in r²SCAN is typically 25 to 35% too narrow, by our tests."], "values": {"electron_mass_mₑ": 0.63, "electron_masses_by_direction_mₑ": {"in the ab plane": 0.64, "along c": 0.62}, "electron_density_of_states_mass_mₑ": 0.63, "effective_density_of_conduction_states_at_300_K_per_cm3": 1.2e+19, "conduction_bottom_at": "Γ", "distance_to_the_next_conduction_band_eV": 1.83, "hole_mass_mₑ": "over 50", "hole_masses_by_direction_mₑ": {"in the ab plane": "over 50", "along c": "over 50"}, "hole_density_of_states_mass_mₑ": 27, "effective_density_of_valence_states_at_300_K_per_cm3": 3.5e+21, "valence_top_at": "Γ", "distance_to_the_next_valence_band_eV": 0.0}, "structure": {"cell": {"a": 6.079, "c": 5.642}, "sites": [["Cs", "1a", 0, 0, 0], ["K", "1d", "1/3", "2/3", 0.5], ["Si", "1f", "2/3", "1/3", 0.5], ["F", "6l", 0.4383, 0.1043, 0.6735]], "relaxed_in": "r²SCAN", "starting_structure": "a calculated one from the Alexandria database"}, "ground_state": {"method": "r²SCAN", "program": "dft", "energy_above_hull_meV_per_atom": 60, "magnetic_order": "none"}, "notes_on_the_results": {"notes": ["Holes, whose edge lies at Γ: 73 mₑ in the ab plane and 56 along c, with a harmonic mean of 66. Their density-of-states mass, with all bands and valleys, is 27.1 mₑ. At the edge's own wavevector, the next band lies 0.06 eV lower. Among the states within 0.1 eV of the edge, that vertical distance falls to zero."]}, "run_times": {"this_property": ["r²SCAN single point with band energies, 3 runs (9 atoms, 4×4×4 k-mesh): from 9 s (bands at 63 k-points) to 16 s (bands at 53 k-points) on 4 vCPUs (Intel Xeon), summing to 40 s.", "r²SCAN single point with band energies, 2 runs (9 atoms, 4×4×4 k-mesh, bands at 320 k-points): 15 to 21 s each on 16 vCPUs (Intel Xeon).", "BoltzTraP2, band interpolation and Boltzmann transport (9 atoms, 4 bands, 128 irreducible k-points): 4 s on 4 vCPUs (AMD EPYC).", "Together these used 13 vCPU-minutes."]}}